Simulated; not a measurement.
{"formula": "ZrMo2O8", "space_group": "C2/c", "property": "Seebeck coefficient against doping and temperature", "of": {"carriers": "electrons"}, "method": {"name": "Boltzmann equation at a constant relaxation time, on r²SCAN's bands with spin–orbit coupling", "program": "The DFT code and BoltzTraP2 26.3.1"}, "notes": ["BoltzTraP2 interpolated the bands from 158 k-points that symmetry leaves distinct, and misses further points near the edges by about 1 meV.", "Each mass is that of one parabolic band with as many electrons and the same conductivity or Seebeck coefficient.", "The values without an axis are for grains of all orientations side by side. In so low a symmetry the axes are the conductivity's principal ones, which are found anew at each doping and temperature.", "While one sign of carrier conducts, the coefficient depends on how the relaxation time changes with energy, and not on its length. The second set of values has scattering in proportion to the density of states, which in doped crystals missed measurements by more, nearly always falling short, and sometimes had the wrong sign.", "Doping only moves the Fermi level in the static crystal's bands, which is crude at 10²¹ per cm³. Phonon drag and polarons are left out, and whether the crystal can be so doped or so heated isn't calculated.", "The remaining notes are on the crystal's structure and ground state.", "In a wide-gap oxide of Ti, V, Nb, Ta, Mo or W, the gap in r²SCAN is typically 0 to 15% below the measured edge of absorption, by our tests."], "caution": "Some of these results are doubtful; see the notes after them.", "values": {"net_doping_per_cm3": [1e+18, 1e+19, 1e+20, 1e+21], "seebeck_coefficient_microvolt_per_K": {"300 K": [-585, -388, -204, -75], "600 K": [-699, -501, -307, -138], "900 K": [-764, -565, -369, -184]}, "seebeck_coefficient_with_scattering_by_density_of_states_microvolt_per_K": {"300 K": [-514, -317, -134, -12], "600 K": [-614, -416, -222, -54], "900 K": [-680, -482, -285, -101]}, "seebeck_coefficient_by_axis_microvolt_per_K": {"best conducting": {"300 K": [-585, -388, -204, -75], "600 K": [-696, -498, -304, -133], "900 K": [-757, -559, -362, -176]}, "second": {"300 K": [-592, -395, -210, -79], "600 K": [-710, -512, -318, -149], "900 K": [-777, -578, -382, -197]}, "third": {"300 K": [-579, -382, -196, -72], "600 K": [-693, -495, -302, -137], "900 K": [-762, -564, -368, -186]}}, "conductivity_over_relaxation_time_1e18_per_ohm_m_s": {"300 K": [0.014, 0.14, 1.4, 10], "600 K": [0.01, 0.1, 0.99, 7.8], "900 K": [0.0071, 0.071, 0.7, 5.9]}, "conductivity_over_relaxation_time_by_axis_1e18_per_ohm_m_s": {"best conducting": {"300 K": [0.023, 0.23, 2.2, 16], "600 K": [0.016, 0.16, 1.6, 12], "900 K": [0.011, 0.11, 1.1, 9.1]}, "second": {"300 K": [0.01, 0.1, 1.0, 8.0], "600 K": [0.0079, 0.079, 0.77, 6.3], "900 K": [0.0058, 0.058, 0.57, 5.0]}, "third": {"300 K": [0.0096, 0.095, 0.9, 6.1], "600 K": [0.0065, 0.065, 0.62, 4.7], "900 K": [0.0044, 0.044, 0.43, 3.6]}}, "fermi_level_above_the_conduction_band_bottom_eV": {"300 K": [-0.11, -0.05, 0.02, 0.13], "600 K": [-0.29, -0.17, -0.05, 0.1], "900 K": [-0.51, -0.33, -0.15, 0.05]}, "conductivity_mass_in_electron_masses": {"300 K": [2.0, 2.0, 2.1, 2.8], "600 K": [2.7, 2.8, 2.8, 3.6], "900 K": [4.0, 4.0, 4.0, 4.8]}, "seebeck_mass_in_electron_masses": {"300 K": [2.0, 2.0, 2.1, 2.6], "600 K": [2.5, 2.5, 2.5, 2.7], "900 K": [2.7, 2.7, 2.7, 2.8]}, "highest_power_factor_over_relaxation_time_1e10_W_per_m_K2_s": {"300 K": 6.7, "600 K": 15, "900 K": 20}, "doping_at_that_power_factor_per_cm3": {"300 K": 4e+20, "600 K": 7e+20, "900 K": 1e+21}, "seebeck_coefficient_at_that_power_factor_microvolt_per_K": {"300 K": -116, "600 K": -160, "900 K": -184}, "gap_of_these_bands_eV": 3.32}, "structure": {"cell": {"a": 11.479, "b": 7.92, "c": 7.48, "beta": 122.27}, "sites": [["Zr", "4e", 0, 0.0198, 0.25], ["Mo", "8f", 0.2171, 0.2782, 0.7584], ["O", "8f", 0.0938, 0.1135, 0.5805], ["O", "8f", 0.1323, 0.4619, 0.6656], ["O", "8f", 0.1465, 0.2035, 0.2871], ["O", "8f", 0.1537, 0.1645, 0.9384]], "relaxed_in": "r²SCAN", "starting_structure": "a measured one from the Crystallography Open Database"}, "ground_state": {"method": "r²SCAN", "program": "dft", "energy_above_hull_meV_per_atom": 0, "magnetic_order": "none"}, "notes_on_the_results": {"notes": ["The bands have a gap of 3.32 eV, against a gap of 3.32 eV without spin–orbit coupling.", "Within 0.3 eV of their bottom, the conduction bands have minima at Γ (one valley) and at a point near k = (0, 0, 0.32) (2 valleys, 0.22 eV higher). Here k is in the reciprocal axes of the conventional cell. Valleys with a barrier of under 15 meV between them count as one.", "The highest power factor is sought among the dopings of 10¹⁷ to 10²¹ per cm³ that give the coefficient the carriers' own sign, and leave the Fermi level within 0.5 eV of the gap. At 900 K it is still rising at one of those limits."], "on_the_method": {"known_error": "In our only tests with gaps over 1 eV in r²SCAN, on three oxides and TiCoSb, whose gaps reach 2.2 eV, it fell short of all 14 measured coefficients, typically by a third."}}, "run_times": {"this_property": ["r²SCAN+SOC single point with band energies, 2 runs (22 atoms, 36 k-points): 28 s (bands at 46 k-points) and 73 s (bands at 152 k-points) on 16 vCPUs (AMD EPYC).", "BoltzTraP2, band interpolation and Boltzmann transport (22 atoms, 22 bands, 158 irreducible k-points): 5 s on 4 vCPUs (AMD EPYC).", "BoltzTraP2, band interpolation and search for valleys (22 atoms, 22 bands, 158 irreducible k-points): 3 s on 4 vCPUs (AMD EPYC).", "Together these used 27 vCPU-minutes."]}}